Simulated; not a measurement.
{"formula": "PtCuIn4", "space_group": "P4/mmm", "property": "surface energy and work function", "of": {"face": "(1 0 0)", "terminations": ["PtIn2, with CuIn2 at 2.25 Å beneath it as cut", "CuIn2, with PtIn2 at 2.25 Å beneath it as cut"]}, "method": {"name": "r²SCAN on a slab", "program": "dft", "known_error": "In our r²SCAN tests, work functions were 0.2 eV too low on average and up to 0.7 (37 faces of 16 crystals), and five elements' mean surface energies within 21% of measurement; compounds' are untested."}, "notes": ["The surface stress is rough: in our test on one face of a metal, it went from 0.8 to 1.9 N/m with the mesh and the thickness.", "The cut breaks 14.0 In–In (3.18 Å), 7.0 Cu–In (2.74 Å) and 7.0 Pt–In (2.77 Å) bonds per nm², for the two new faces together.", "The slab's two sides differ, so its energy and stress are their means, and any pair of numbers is in the order of the terminations.", "The slab is bare and stoichiometric. A learned potential (PET-OMat) chose its cut and starting positions, from which r²SCAN relaxed it, with its middle held. A reconstruction may have been missed, and no other thickness was tried.", "The values leave out spin–orbit coupling."], "values": {"mean_surface_energy_J_per_m2": 0.92, "work_function_eV": [4.43, 4.29], "mean_tensile_surface_stress_averaged_over_directions_N_per_m": 1.0, "outer_atoms_move_out_from_slab_middle_A": [{"Pt": -0.11, "In": 0.05}, {"Cu": -0.07, "In": 0.03}]}, "structure": {"cell": {"a": 4.495, "c": 6.35}, "sites": [["Pt", "1a", 0, 0, 0], ["Cu", "1d", 0.5, 0.5, 0.5], ["In", "4i", 0, 0.5, 0.2545]], "relaxed_in": "r²SCAN", "starting_structure": "a calculated one from the Alexandria database", "slab": {"atoms": 18, "thickness_A": 13.5, "surface_cell": {"a": 4.49, "b": 6.35, "gamma": 90.0}}}, "ground_state": {"method": "r²SCAN", "program": "dft", "energy_above_hull_meV_per_atom": 0, "magnetic_order": "none"}, "notes_on_the_results": {"notes": ["Another cut of this face gives 0.95 J/m²."]}, "run_times": {"this_property": ["The learned potential PET-OMat, first guess at the structure, which DFT may not use (6 atoms): 7 s on 4 vCPUs (Intel Xeon).", "The learned potential PET-OMat, screening and relaxations of candidate slabs, 3 runs (at most 112 atoms): from 38 s (1 face) to 4.2 min (13 faces) on 16 vCPUs, summing to 5.4 min.", "r²SCAN relaxation in a fixed cell, 5 runs (cell with vacuum): from 21 s (24 atoms, 36 k-points, 3 steps) to 53 s (36 atoms, 27 k-points, 4 steps) on 16 vCPUs, summing to 2.7 min.", "r²SCAN single point, 7 runs: from 12 s (12 atoms, 891 k-points) to 43 s (36 atoms, 65 k-points, cell with vacuum) on 16 vCPUs (AMD EPYC), summing to 3.4 min.", "r²SCAN single point, 2 runs (6 atoms): 19 s (1,755 k-points) and 40 s (1,638 k-points) on 4 vCPUs (AMD EPYC).", "Together these used 3.1 vCPU-hours.", "These runs were for 5 cuts of its faces together."]}}